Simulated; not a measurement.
{"formula": "Tl2Cd3Br8", "space_group": "C2/m", "property": "relaxed structure and formation energy", "method": {"name": "r²SCAN+rVV10", "program": "our DFT code"}, "notes": ["A learned potential took the relaxation's first steps, and DFT finished it. No distortion of lower symmetry was looked for, except any that an order of spins or orbitals brings, so the crystal may be unstable against one.", "The values with spin–orbit coupling rest on a further run, with no atom moved. All the others leave it out. In our tests on six compounds, our DFT code and VASP differed by 0.01 eV per atom on average in the coupling's effect on the formation energy.", "The hull is built from a list of measured and predicted phases of these elements, in the same method. Most of those were relaxed by a learned potential and then loosely by DFT, which in a few left the potential's cell as it was.", "Without spin–orbit coupling, which lowers free atoms of Tl, Pb, Bi and Po, the cohesive energy is too high.", "A label such as Cd1 counts that element's sites, in the structure's order.", "The formation energy is relative to hcp Tl, hcp Cd and solid Br₂.", "Our list of phases has no other structure of this formula, so none was compared.", "Without spin–orbit coupling, the gap in r²SCAN+rVV10 of a halide of Tl or Pb is typically about 10% too narrow.", "With spin–orbit coupling a gap in r²SCAN+rVV10 is usually too narrow, so it needn't be nearer the real one than the gap without."], "values": {"formation_energy_eV_per_atom": -0.987, "energy_above_hull_meV_per_atom": 49, "cohesive_energy_eV_per_atom": 2.57, "band_gap_eV": 3.27, "gap_is_direct": false, "least_direct_gap_eV": 3.41, "density_g_per_cm3": 5.32, "volume_Å3_per_atom": 33.27, "magnetic_order": "none", "formation_energy_with_spin_orbit_eV_per_atom": -0.957, "band_gap_with_spin_orbit_eV": 3.1, "least_direct_gap_with_spin_orbit_eV": 3.21, "dimensions_of_bonding": 3, "is_polar": false, "nearest_neighbours_Å": {"Cd–Br": 2.74, "Tl–Br": 3.22}, "neighbours": {"Tl": "6 Br at 3.22 to 3.34 Å [TlBr₆ trigonal prism]", "Cd1": "6 Br (4 at 2.74 and 2 at 2.83 Å) [CdBr₆ octahedron, angles 86 to 94°]", "Cd2": "6 Br (2 at 2.74, 2 at 2.78 and 2 at 2.86 Å) [CdBr₆ octahedron, angles 85 to 96°]", "Br1": "3 Cd (1 at 2.83 and 2 at 2.86 Å) and 1 Tl at 3.33 Å", "Br2": "2 Cd at 2.74 Å (90° apart) and 1 Tl at 3.22 Å", "Br3": "2 Cd at 2.74 and 2.78 Å (96° apart) and 2 Tl at 3.24 and 3.34 Å"}, "shortest_distances_of_other_pairs_Å": {"Cd–Cd": 3.88}, "lowest_mixture_of_other_formulas": [{"formula": "TlCdBr3", "space_group": "Pnma", "share_of_atoms": 0.769, "formation_energy_eV_per_atom": -1.033, "structure_is_from": "the Materials Project"}, {"formula": "CdBr2", "space_group": "P6_3mc", "share_of_atoms": 0.231, "formation_energy_eV_per_atom": -1.048, "structure_is_from": "the Materials Project"}], "energy_above_that_mixture_meV_per_atom": 49}, "structure": {"cell": {"a": 15.87, "b": 8.057, "c": 7.083, "beta": 107.26}, "sites": [["Tl", "4i", 0.2608, 0, 0.8332], ["Cd", "2a", 0, 0, 0], ["Cd", "4h", 0, 0.259, 0.5], ["Br", "4i", 0.1027, 0, 0.4015], ["Br", "4i", 0.3874, 0, 0.5513], ["Br", "8j", 0.0996, 0.2404, 0.8943]], "relaxed_in": "r²SCAN+rVV10", "before_relaxation": {"source": "a calculated one from the Alexandria database", "space_group": "C2/m", "cell": {"a": 16.101, "b": 8.316, "c": 7.253, "beta": 107.68}, "sites": [["Tl", "4i", 0.2663, 0, 0.8341], ["Cd", "2a", 0, 0, 0], ["Cd", "4h", 0, 0.2581, 0.5], ["Br", "4i", 0.101, 0, 0.4029], ["Br", "4i", 0.3894, 0, 0.5472], ["Br", "8j", 0.1007, 0.2331, 0.8923]]}}, "notes_on_the_results": {"notes": ["Through its 6 Br, Tl shares edges with 2 Tl and 3 Cd, and corners with 7 Cd. Through its 6 Br, Cd1 shares edges with 2 Tl and 4 Cd, and corners with 6 Tl. Through its 6 Br, Cd2 shares edges with 2 Tl and 4 Cd, and corners with 4 Tl.", "The relaxed crystal is itself among the listed phases, one from Alexandria.", "No moments survive from a start with parallel spins.", "The band gap is indirect, from a point near k = (1, 0.33, 0) to the zone-boundary point k = (1, 0, 0). At their nearest, the two edges' k-points lie 0.26 Å⁻¹ apart. The least direct gap lies at the zone-boundary point k = (1, 0, 0). Here k is in the reciprocal axes of the conventional cell."], "on_the_method": {"known_error": "On compounds with a large volume per atom in our tests, it missed measured formation enthalpies by 0.06 eV per atom and volumes by 1.7% on average. Its competing phases and elements may have used any of our builds. Put on one zero, their energies agreed within 0.13 meV per atom in nine of ten, but about one magnetic run in fifty ended in another state."}}, "run_times": {"relaxation_and_ground_state": ["The learned potential PET-MAD, first guess at the structure, which DFT may not use (13 atoms): 14 s on 4 vCPUs (AMD EPYC).", "Our DFT code, r²SCAN+rVV10 single point, 2 runs (13 atoms): 13 s (16 k-points) and 20 s (24 k-points, spin-polarised) on 4 vCPUs (Intel Xeon).", "Our DFT code, r²SCAN+rVV10 relaxation, 2 runs (13 atoms): 6 s (100 k-points, 2 steps) and 12 s (24 k-points, 6 steps) on 16 vCPUs.", "Our DFT code, r²SCAN+rVV10 single point with band energies, 2 runs (13 atoms, 24 k-points): 4 s (bands at 26 k-points) and 5 s (bands at 78 k-points) on 16 vCPUs (AMD EPYC).", "Our DFT code, r²SCAN+rVV10+SOC single point with band energies, 2 runs (13 atoms, 16 k-points): 8 s (bands at 11 k-points) and 33 s (with a search for the band edges over many further k-points) on 16 vCPUs.", "Together these used 21 vCPU-minutes."]}}